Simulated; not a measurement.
{"material": "amorphous SiO₂/largely crystalline HfO₂ with an oxide layer of 75% Ca and 25% Ti", "family": "dipole layers between amorphous silica and largely crystalline hafnia", "design": {"dopant": "Ti", "codopant": "Ca", "share": 75}, "added_cations_1e14_per_cm2": {"Ca": 5.44, "Ti": 1.81}, "method": "Learned potentials made this structure. NEP89 quenched the two films, and PET-MAD relaxed them, and then, with every mass set to 25 u, melted the middle of the stack at 5000 K, held it at 3200 K for 4.5 ps, cooled it to 1400 K in 9 ps and then to 100 K, and relaxed it. r²SCAN at 500 eV (PAW, Γ point, dipole correction) then relaxed it for up to 12 steps, towards 0.12 eV/Å. Atoms tagged 0 stayed where the potentials put them, and those tagged 2 moved as one body. The undoped stacks' and crystalline oxides' values were calculated beforehand in the DFT code, with the same PAW files. A threshold shift is the vacuum step of a blank, which is the same stack with a layer of HfO₂, less this stack's.", "check_against_measurements": "This method missed its check: for six elements, differences between mean shifts were 0.32 V off, where 0.25 was allowed and predicting no change gives 0.44. That supports a large change's direction, and not its size. The other quantities are unchecked. No measured shift was compared for Ca. Measured with Ti alone, in other stacks: about +0.25 V for 1 nm of its oxide (Maeng et al., Applied Physics Letters 96, 082905, 2010).", "limits": "There is no silicon channel, gate metal or fixed charge, and the layer was put at the interface by hand. The potentials have no explicit long-range electrostatics. PET-MAD's energies favour large dipoles more than r²SCAN's do, so it probably exaggerates differences between layers. The slab's free faces can set its gap. The melt's height is fixed by an assumed volume for each oxide, which the added thickness mostly repeats.", "note": "This is one small glass. Its step scatters from glass to glass by 0.6 to 1.2 V, depending on the layer, so only the mean of many is a prediction. A state's shares are as the DFT code divides it among the atoms, and another division would give other shares.", "zero_of_the_shifts": "The blank only adds HfO₂ to HfO₂, which should shift nothing, yet its vacuum step lies 0.26 ± 0.05 V from that of the stack with no layer, for an unknown cause. So the zero of these shifts is unsure by about that much, and those from the blank were mostly more negative than the measured ones.", "threshold_shift_of_all_cells_V": {"mean": -0.563, "standard_error": 0.072, "cells": 128, "mean_from_the_stack_with_no_layer": -0.298}, "r2SCAN": {"vacuum_step_hafnia_less_silica_eV": -0.604, "slab_gap_eV": 3.86, "highest_filled_state_shares": {"O": 0.95, "Si": 0.0, "Hf": 0.05, "Ca": 0.0, "Ti": 0.0}, "lowest_empty_state_shares": {"O": 0.21, "Si": 0.02, "Hf": 0.01, "Ca": 0.01, "Ti": 0.74}, "threshold_shift_V": -0.164, "largest_force_left_eV_per_angstrom": 0.113, "dopants": {"Ca": {"effective_coordination_number": 4.82, "oxygen_bond_angstrom": 2.34, "share_of_its_oxygens_on_Si": 0.45, "share_of_its_oxygens_on_Hf": 0.55}, "Ti": {"effective_coordination_number": 4.31, "oxygen_bond_angstrom": 1.878, "share_of_its_oxygens_on_Si": 0.3, "share_of_its_oxygens_on_Hf": 0.6}}, "Si_O_Si_bridges": 43, "oxygens_on_one_Si": 10, "O_O_bonds": 0}, "structure_from_the_learned_potentials": {"cell_angstrom": [10.5, 10.5, 29.0], "elements": "O Si Si O O Si Si O O Si O O O O O O Si Si O O O O O Si O O O O O Si O O Si Si Si O O O O O Si O Si O O Si O Si O O O O O O Si Si Si O Si O Si O O O O O Si Si Si O O O O O Hf O O O O O Hf O Hf O Hf O O O O Hf O O O O O Hf O Hf Hf O Hf O O Hf Hf O O O O Hf O O Hf O O Hf Hf O Hf Hf O Hf Hf O O O Hf O O O O Hf O Hf O O Hf Hf O O O O O O O Ca O Ca O Ti O Ca O O Ti O O Ca O Ca Ca O", "tags": "100010010110110111110011000011111010011100101100100110011100101100100111222212212121221211222221122221211212112212211212111111212112211222111111111111111111111111", "positions_angstrom": [[10.404, 4.968, 12.159], [0.858, 0.258, 6.712], [0.683, 7.931, 6.365], [0.767, 7.976, 7.995], [6.339, 2.021, 13.804], [5.648, 7.048, 6.619], [1.409, 3.101, 6.778], [4.984, 6.013, 13.164], [6.904, 7.275, 5.567], [2.422, 2.987, 12.717], [7.989, 10.185, 11.506], [8.52, 2.298, 8.24], [8.977, 3.211, 10.719], [3.913, 2.364, 12.898], [2.857, 6.079, 8.084], [4.004, 8.313, 12.154], [1.2, 5.696, 12.744], [5.067, 1.24, 13.243], [10.02, 9.582, 12.883], [2.131, 8.813, 10.131], [10.346, 3.455, 6.519], [1.143, 9.414, 5.831], [2.464, 4.65, 12.776], [9.35, 9.274, 11.474], [4.306, 6.373, 5.963], [8.108, 4.556, 7.018], [7.948, 8.412, 7.651], [8.141, 2.042, 5.767], [6.278, 9.589, 9.628], [7.842, 2.744, 9.642], [8.835, 7.69, 11.521], [1.523, 4.949, 10.02], [5.358, 7.381, 12.439], [8.178, 8.204, 6.031], [6.611, 0.16, 10.817], [1.36, 10.481, 8.235], [1.685, 6.778, 5.837], [1.895, 2.554, 11.195], [5.423, 0.359, 11.889], [1.618, 7.077, 12.015], [8.206, 0.493, 6.32], [6.148, 6.028, 7.767], [9.03, 4.127, 12.084], [6.993, 0.261, 7.415], [8.116, 4.387, 17.11], [2.811, 7.789, 11.175], [1.627, 2.932, 8.365], [8.802, 3.104, 6.844], [10.114, 9.46, 10.039], [5.395, 8.51, 7.348], [6.852, 3.969, 9.27], [7.842, 5.279, 11.902], [3.647, 6.619, 10.42], [9.749, 0.4, 6.835], [2.838, 5.842, 6.49], [2.09, 3.405, 9.834], [7.787, 6.598, 10.922], [6.286, 7.168, 11.105], [6.639, 9.308, 8.084], [1.596, 1.596, 6.144], [10.342, 6.282, 15.544], [2.412, 4.269, 6.205], [6.292, 8.268, 13.473], [6.884, 1.609, 10.194], [9.667, 7.594, 5.841], [8.064, 9.692, 5.326], [3.017, 5.473, 9.534], [0.899, 9.18, 9.086], [7.376, 5.182, 8.336], [8.174, 6.156, 9.4], [8.647, 3.362, 13.407], [3.658, 3.962, 9.646], [4.586, 6.519, 21.863], [4.256, 8.268, 23.674], [3.108, 10.019, 23.248], [7.065, 4.769, 23.628], [0.869, 3.044, 18.003], [9.51, 8.272, 23.671], [7.108, 10.022, 21.668], [0.182, 4.896, 16.332], [0.444, 1.269, 22.142], [3.327, 6.583, 17.75], [5.701, 4.768, 22.149], [8.464, 8.249, 19.839], [3.111, 3.018, 23.246], [1.813, 4.774, 23.624], [4.555, 0.141, 14.361], [7.114, 6.513, 21.666], [0.412, 6.451, 18.401], [7.146, 9.905, 19.491], [4.584, 3.019, 21.855], [4.582, 10.022, 21.863], [9.835, 6.522, 21.858], [1.812, 1.269, 23.614], [9.509, 4.774, 23.674], [2.144, 9.938, 19.49], [5.941, 9.791, 17.918], [8.364, 6.519, 23.251], [5.699, 1.271, 22.153], [9.507, 1.265, 23.669], [8.362, 3.02, 23.256], [3.187, 4.249, 16.268], [1.858, 3.023, 21.662], [2.083, 2.892, 19.653], [4.559, 4.794, 17.7], [7.114, 3.02, 21.67], [3.217, 1.262, 19.509], [9.834, 3.023, 21.866], [0.661, 1.211, 19.944], [10.09, 1.199, 18.067], [9.828, 10.019, 21.853], [7.068, 8.269, 23.62], [9.914, 4.588, 18.339], [1.858, 10.016, 21.661], [1.863, 6.519, 21.661], [7.045, 3.195, 19.504], [7.271, 6.563, 19.571], [4.253, 1.274, 23.674], [4.606, 8.207, 18.147], [3.111, 6.518, 23.249], [3.226, 8.166, 19.756], [1.561, 2.994, 15.949], [2.096, 6.424, 19.481], [5.922, 4.856, 20.046], [0.731, 4.63, 20.051], [0.738, 9.914, 17.94], [0.449, 4.773, 22.147], [3.276, 9.675, 17.744], [1.815, 8.271, 23.618], [8.723, 6.232, 15.075], [0.7, 8.359, 19.987], [8.362, 10.018, 23.25], [7.065, 1.273, 23.629], [9.895, 8.285, 18.349], [5.888, 8.226, 19.96], [4.255, 4.765, 23.669], [0.448, 8.273, 22.143], [5.697, 8.27, 22.15], [8.452, 4.932, 19.695], [6.354, 1.274, 19.956], [8.847, 2.581, 18.776], [5.633, 3.132, 18.029], [2.673, 1.524, 16.44], [1.469, 2.594, 13.941], [3.205, 4.542, 19.266], [8.677, 8.365, 14.195], [10.496, 7.818, 16.111], [3.751, 6.168, 15.044], [7.402, 9.924, 15.214], [5.751, 9.323, 14.919], [8.383, 6.95, 17.723], [8.549, 1.388, 14.428], [10.315, 1.546, 16.098], [8.731, 10.217, 18.258], [7.406, 5.827, 16.501], [5.787, 5.179, 15.775], [5.961, 6.406, 17.944], [1.884, 10.043, 16.006], [4.797, 8.156, 15.94], [6.416, 4.271, 13.694], [4.577, 1.121, 17.684], [0.93, 6.195, 14.28]]}, "structure_after_r2SCAN": {"cell_angstrom": [10.5, 10.5, 29.0], "elements": "O Si Si O O Si Si O O Si O O O O O O Si Si O O O O O Si O O O O O Si O O Si Si Si O O O O O Si O Si O O Si O Si O O O O O O Si Si Si O Si O Si O O O O O Si Si Si O O O O O Hf O O O O O Hf O Hf O Hf O O O O Hf O O O O O Hf O Hf Hf O Hf O O Hf Hf O O O O Hf O O Hf O O Hf Hf O Hf Hf O Hf Hf O O O Hf O O O O Hf O Hf O O Hf Hf O O O O O O O Ca O Ca O Ti O Ca O O Ti O O Ca O Ca Ca O", "tags": "100010010110110111110011000011111010011100101100100110011100101100100111222212212121221211222221122221211212112212211212111111212112211222111111111111111111111111", "positions_angstrom": [[10.475, 4.783, 11.967], [0.858, 0.258, 6.712], [0.683, 7.931, 6.365], [0.767, 7.976, 7.995], [6.467, 1.769, 13.661], [5.648, 7.048, 6.619], [1.409, 3.101, 6.778], [5.017, 5.85, 12.985], [6.904, 7.275, 5.567], [2.5, 2.745, 12.626], [8.007, 10.187, 11.489], [8.52, 2.298, 8.24], [8.976, 3.104, 10.645], [3.976, 2.147, 12.972], [2.857, 6.079, 8.084], [4.033, 8.229, 12.161], [1.266, 5.481, 12.586], [5.14, 0.995, 13.278], [10.001, 9.551, 12.886], [2.119, 8.754, 10.141], [10.346, 3.455, 6.519], [1.143, 9.414, 5.831], [2.515, 4.414, 12.751], [9.358, 9.254, 11.462], [4.306, 6.373, 5.963], [8.108, 4.556, 7.018], [7.948, 8.412, 7.651], [8.141, 2.042, 5.767], [6.296, 9.55, 9.624], [7.796, 2.7, 9.621], [8.883, 7.658, 11.494], [1.72, 4.874, 10.087], [5.404, 7.297, 12.447], [8.178, 8.204, 6.031], [6.6, 0.113, 10.816], [1.36, 10.481, 8.235], [1.685, 6.778, 5.837], [2.152, 2.381, 11.047], [5.386, 0.174, 11.865], [1.738, 6.891, 11.949], [8.206, 0.493, 6.32], [6.148, 6.028, 7.767], [9.069, 4.013, 11.999], [6.993, 0.261, 7.415], [7.963, 3.769, 16.707], [2.88, 7.72, 11.136], [1.627, 2.932, 8.365], [8.802, 3.104, 6.844], [10.117, 9.472, 10.032], [5.395, 8.51, 7.348], [6.852, 3.969, 9.27], [7.92, 5.21, 11.83], [3.779, 6.626, 10.329], [9.749, 0.4, 6.835], [2.838, 5.842, 6.49], [2.268, 3.346, 9.771], [7.83, 6.556, 10.901], [6.348, 7.149, 11.095], [6.639, 9.308, 8.084], [1.596, 1.596, 6.144], [10.187, 5.865, 15.269], [2.412, 4.269, 6.205], [6.327, 8.12, 13.513], [6.811, 1.583, 10.193], [9.667, 7.594, 5.841], [8.064, 9.692, 5.326], [3.156, 5.442, 9.496], [0.899, 9.18, 9.086], [7.376, 5.182, 8.336], [8.208, 6.148, 9.365], [8.678, 3.194, 13.276], [3.807, 3.934, 9.48], [4.42, 5.984, 21.476], [4.09, 7.734, 23.286], [2.942, 9.484, 22.86], [6.899, 4.234, 23.24], [0.664, 2.585, 17.65], [9.343, 7.737, 23.284], [6.942, 9.487, 21.281], [0.021, 4.448, 15.978], [0.278, 0.734, 21.754], [3.275, 6.057, 17.397], [5.535, 4.233, 21.762], [8.273, 7.711, 19.424], [2.945, 2.484, 22.858], [1.647, 4.239, 23.236], [4.74, -0.064, 14.474], [6.948, 5.978, 21.279], [0.407, 5.965, 18.028], [6.988, 9.374, 19.077], [4.418, 2.484, 21.467], [4.416, 9.487, 21.476], [9.669, 5.988, 21.471], [1.645, 0.734, 23.226], [9.342, 4.239, 23.287], [2.002, 9.434, 19.12], [5.89, 9.262, 17.322], [8.198, 5.984, 22.864], [5.533, 0.736, 21.765], [9.34, 0.73, 23.282], [8.196, 2.485, 22.869], [3.066, 3.779, 15.974], [1.692, 2.488, 21.274], [1.904, 2.383, 19.271], [4.49, 4.276, 17.381], [6.948, 2.485, 21.282], [3.049, 0.759, 19.136], [9.668, 2.488, 21.478], [0.498, 0.705, 19.564], [9.94, 0.698, 17.71], [9.662, 9.484, 21.466], [6.901, 7.734, 23.232], [9.728, 4.183, 17.997], [1.692, 9.481, 21.273], [1.697, 5.984, 21.274], [6.89, 2.63, 19.126], [7.146, 5.996, 19.218], [4.087, 0.739, 23.286], [4.45, 7.699, 17.747], [2.944, 5.983, 22.862], [3.06, 7.652, 19.379], [1.445, 2.576, 15.676], [2.022, 5.873, 19.132], [5.734, 4.329, 19.622], [0.561, 4.122, 19.681], [0.61, 9.414, 17.583], [0.283, 4.238, 21.759], [3.156, 9.189, 17.379], [1.649, 7.736, 23.231], [8.583, 5.827, 14.769], [0.523, 7.878, 19.637], [8.196, 9.484, 22.862], [6.898, 0.738, 23.241], [9.79, 7.777, 18.022], [5.721, 7.747, 19.525], [4.089, 4.23, 23.281], [0.282, 7.738, 21.756], [5.53, 7.735, 21.762], [8.272, 4.33, 19.398], [6.162, 0.704, 19.548], [8.654, 2.021, 18.404], [5.498, 2.583, 17.643], [2.528, 1.083, 16.144], [1.388, 2.254, 13.649], [3.058, 4.008, 18.905], [8.662, 8.072, 14.059], [10.254, 7.401, 15.87], [3.674, 5.755, 14.794], [7.56, 9.637, 15.136], [5.86, 9.078, 15.142], [8.468, 6.126, 17.496], [8.664, 1.046, 14.068], [10.287, 1.01, 15.749], [8.616, 9.684, 17.944], [7.301, 5.253, 16.166], [5.664, 4.656, 15.468], [5.925, 5.91, 17.563], [1.657, 9.66, 15.627], [4.716, 7.654, 15.637], [6.373, 3.985, 13.381], [4.411, 0.642, 17.291], [0.864, 5.952, 14.097]]}, "run_times": ["melt and quench of 2 cells with the learned potential PET-MAD, 64 runs (162 atoms): 3,599 to 6,695 s each on 4 vCPUs (AMD EPYC, Intel Xeon).", "r²SCAN relaxation, 128 runs (162 atoms): 122 to 796 s each on 16 vCPUs (AMD EPYC, Intel Xeon).", "HSE06 single point, 4 runs (162 atoms): 448 to 781 s each on 16 vCPUs (AMD EPYC, Intel Xeon)."]}